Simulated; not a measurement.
{"formula": "C18H15NO3", "space_group": "P-1", "property": "refractive index and optical absorption", "method": {"name": "r²SCAN+rVV10 by independent particles, moved to HSE06's gap, without excitons, local fields, phonons or spin–orbit coupling", "program": "dft", "known_error": "In our tests on three crystals of molecules or rare-gas atoms the refractive index was 6 to 9% too high, partly because their relaxed cells are denser than the measured ones."}, "notes": ["Local fields, which are strong in a molecule or a molecular ion, would lower the index most along its bonds, and can halve the birefringence, though they hardly changed a carbonate's.", "The onsets rest on HSE06's gap, which is too narrow in such crystals, and leave out excitons, which lower a real edge and so take back much of that error, or reverse it. In our two tests, that gap lay 0.3 and 0.4 eV above the measured edge of absorption.", "Coordinates of k are in the reciprocal axes of the conventional cell.", "The remaining notes are on the crystal's structure and ground state.", "In a crystal of molecules, the gap in r²SCAN+rVV10 was typically 35 to 45% narrower than by G₀W₀ in our tests."], "caution": "The crystal's structure or ground state is in some doubt; see the notes after the results.", "structure": {"cell": {"a": 6.954, "b": 10.618, "c": 10.543, "alpha": 60.77, "beta": 86.33, "gamma": 76.82}, "sites": [["C", "2i", 0.0045, 0.1581, 0.1776], ["C", "2i", 0.0424, 0.686, 0.701], ["C", "2i", 0.0447, 0.1814, 0.298], ["C", "2i", 0.1174, 0.7125, 0.9434], ["C", "2i", 0.1041, 0.2379, 0.5191], ["C", "2i", 0.1337, 0.2671, 0.6404], ["C", "2i", 0.1613, 0.7142, 0.0703], ["C", "2i", 0.1697, 0.0742, 0.4172], ["C", "2i", 0.1885, 0.582, 0.9358], ["C", "2i", 0.2036, 0.1019, 0.5282], ["C", "2i", 0.2676, 0.5885, 0.1868], ["C", "2i", 0.2961, 0.4549, 0.0526], ["C", "2i", 0.3342, 0.4589, 0.1776], ["C", "2i", 0.3439, 0.196, 0.713], ["C", "2i", 0.3405, 0.9897, 0.6532], ["C", "2i", 0.3563, 0.2174, 0.845], ["C", "2i", 0.387, 0.0297, 0.7644], ["C", "2i", 0.4955, 0.2672, 0.6051], ["H", "2i", 0.0284, 0.2184, 0.7223], ["H", "2i", 0.1077, 0.8171, 0.0732], ["H", "2i", 0.0965, 0.3863, 0.602], ["H", "2i", 0.2406, 0.9696, 0.4224], ["H", "2i", 0.2531, 0.1643, 0.9259], ["H", "2i", 0.2992, 0.5895, 0.2855], ["H", "2i", 0.2945, 0.9775, 0.8556], ["H", "2i", 0.3217, 0.3351, 0.8127], ["H", "2i", 0.3513, 0.3555, 0.0437], ["H", "2i", 0.3556, 0.781, 0.3422], ["H", "2i", 0.4182, 0.3594, 0.2678], ["H", "2i", 0.4619, 0.3864, 0.5663], ["H", "2i", 0.4971, 0.2508, 0.5104], ["H", "2i", 0.5056, 0.1681, 0.8967], ["H", "2i", 0.459, 0.0241, 0.1948], ["O", "2i", 0.0699, 0.0393, 0.1787], ["O", "2i", 0.1588, 0.5717, 0.8145], ["O", "2i", 0.4098, 0.8663, 0.6674], ["N", "2i", 0.0186, 0.6585, 0.5939]], "relaxed_in": "r²SCAN+rVV10", "starting_structure": "a measured one from the Crystallography Open Database"}, "values": {"refractive_index_at_long_wavelengths": 1.84, "electronic_permittivity": 3.38, "refractive_index_at_589_nm": 1.92, "refractive_index_at_589_nm_by_polarisation": {"at 27° from a": 1.56, "at 20° from b": 2.0, "at 43° from c": 2.15}, "birefringence_at_long_wavelengths": 0.489, "birefringence_at_589_nm": 0.592, "abbe_number": 13, "onset_of_direct_absorption_at_1_per_μm_eV": 3.46, "onset_above_band_gap_eV": 0.1, "onset_of_direct_absorption_at_10_per_μm_eV": 3.62, "direct_absorption_at_589_nm_per_μm": 0, "efficiency_of_an_ideal_solar_cell_0.5_μm_thick_by_direct_absorption_percent": 1.5}, "ground_state": {"method": "r²SCAN+rVV10", "program": "dft", "energy_above_hull_meV_per_atom": 179, "magnetic_order": "none"}, "notes_on_the_results": {"notes": ["Every transition is moved up by 0.71 eV, which makes the least direct gap 3.36 eV, as in HSE06. That is also its band gap.", "The transition across r²SCAN+rVV10's least direct gap, at the zone-boundary point k = (0, 0, 0.5), is forbidden or nearly so: its Kane energy 2|p|²/m is under 0.01 eV. The first transition at that point whose mean Kane energy is 1 eV or more lies 0.34 eV higher.", "Some polarisation reaches 1 per μm at 3.42 eV, and at 3.84 eV all of them do, a spread of 0.42 eV. The first polarisation lies at 21° from c and the last at 20° from a, 87° apart.", "Up to 10 eV, the mean ε₂, smoothed by 0.1 eV, has peaks of 5.6 at 4.4 eV, 2.1 at 5.8 eV and 2.5 at 6.3 eV.", "The remaining notes are on the crystal's structure and ground state.", "Its volume ends 7% smaller and its cell's a ends 7% shorter than in the measured structure from which it began. The calculation leaves out thermal and zero-point expansion."]}, "run_times": {"this_property": ["HSE06 single point with band energies (74 atoms, 12 k-points, bands at 4 k-points): 22 s on 32 vCPUs (AMD EPYC).", "r²SCAN+rVV10 single point with independent-particle optics (74 atoms, 36 k-points, 278 bands, k·p interpolation between the k-points): 42 s on 16 vCPUs (AMD EPYC).", "r²SCAN+rVV10 single point with independent-particle optics (74 atoms, 36 k-points, 1 k-point for the optics, 101 empty bands): 43 s on 16 vCPUs (Intel Xeon).", "Together these used 34 vCPU-minutes."]}}